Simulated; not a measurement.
{"formula": "CrFe2Ir", "space_group": "I4/mmm", "property": "optical response and colour of a metal", "method": {"name": "r²SCAN", "program": "dft", "known_error": "In our tests on 21 metals, its reflectance near 633 nm missed the measured one by 4 percentage points in the median, but by 19 to 28 in copper, TiN and AuAl₂, and in an earlier test by 38 in VN."}, "notes": ["The spectrum is that of independent particles, without local fields or spin–orbit coupling. The free electrons' damping isn't calculated, but taken as 0.1 eV. The transitions between bands are smeared by 0.1 eV, and their lifetimes, which would smooth peaks and dips, are left out.", "A reflectance is a flat surface's at normal incidence, and the colour is that of its mirror reflection in daylight. They and ε are means over polarisations. The film is free-standing and has that mean ε, and the sunlight is AM1.5G. The sphere is far smaller than the wavelength, and a value for a range is a mean over photon energy.", "These are the figures of the magnetic order that is given, and can change much with that order. The plasma energy and colour can be far off if the moments are false.", "The lowest plasmon is taken as the first energy at which ε₁ rises through zero with an ε₂ under 2, or under 5 if that zero is sharp. The strongest peak of energy loss can lie far higher. Over 8 eV ε₁ often grazes zero, so the plasmon can be many eV wide, and another zero could have counted. Its energy hasn't been tested against measurement.", "The remaining notes are on the crystal's structure and ground state.", "r²SCAN puts the magnetic metals Cr, Fe and Co too low in energy beside many of their compounds, so one that has been made can seem unstable, most of all where that element is among its competing phases.", "r²SCAN can give a metal moments that are too large, or that the real one lacks, and can choose the wrong order."], "values": {"unscreened_plasma_energy_of_free_electrons_eV": 5.05, "least_unscreened_plasma_energy_over_polarisations_eV": 4.96, "polarisation_of_plasmon_and_onset": "none, as they are those of the mean ε", "lowest_plasmon_eV": 20.8, "interband_onset_eV": null, "reflectance_percent": {"450 nm": 62, "550 nm": 56, "633 nm": 58, "650 nm": 58}, "permittivity_at_633_nm": {"ε1": 4.8, "ε2": 30}, "interband_ε2": {"0.5 eV": 35, "0.75 eV": 23, "1 eV": 22, "1.25 eV": 27, "1.5 eV": 32, "2 eV": 29, "3 eV": 26, "5 eV": 7.6}, "colour_CIELAB": {"L*": 80, "a*": 2, "b*": -4, "C*": 5}, "sunlight_absorbed_by_an_opaque_piece_percent": 40, "daylight_through_a_10_nm_film_percent": 15, "width_of_hyperbolic_range_eV": 0.0, "absorption_of_a_small_sphere_in_water_um2_per_um3": {"400 to 700 nm": 8.5, "700 to 1350 nm": 4.1}, "mean_interband_ε2_from_800_to_2500_nm": 26}, "structure": {"cell": {"a": 3.732, "c": 7.475}, "sites": [["Cr", "2a", 0, 0, 0], ["Fe", "4d", 0, 0.5, 0.25], ["Ir", "2b", 0, 0, 0.5]], "relaxed_in": "r²SCAN", "starting_structure": "a calculated one from the Alexandria database"}, "ground_state": {"method": "r²SCAN", "program": "dft", "energy_above_hull_meV_per_atom": 71, "magnetic_order": "ferrimagnetic"}, "notes_on_the_results": {"notes": ["The free electrons' plasma energy is 5.05 eV (5.0 across c and 5.2 along c). The mean ε₁ first rises through zero at 0.95 eV, but with an ε₂ of 24 that is too damped to count as a plasmon. The lowest zero that is sharp, or has little loss, is the plasmon at 20.80 eV.", "Up to 8 eV, the mean ε₂ of the transitions between bands has a local peak of 32 at 1.6 eV. It is already over 1 at 0.3 eV, the lowest energy that is looked at, so no onset is given. A clear window, in which it stays under 1 just above the plasmon, is looked for only where the plasmon lies under 5 eV.", "At 633 nm, depending on the polarisation, it reflects 59% across c and 56% along c, a contrast of 3 points.", "Between 0.5 and 5 eV, a small sphere of it in water absorbs with its most prominent peak at 1.10 eV, where its cross-section for each volume is 4.3 μm² per μm³ and ε is −1.9 + 17i for the polarisation that absorbs most. By 5 eV that cross-section has risen further, to 66. The sphere's plasmon needs ε₁ near −3.5 and a small ε₂.", "From 0.87 eV to 1.12 eV, ε₁ is negative for one polarisation and positive for another, and that is the widest of several such stretches. But to count as hyperbolic it has to be larger in size than ε₂ in both, and no such range is 0.05 eV wide. Within that stretch it comes nearest at 1.04 eV, where ε is 11 + 28i across c and −6.9 + 17i along c."]}, "run_times": {"this_property": ["r²SCAN single point with independent-particle optics (4 atoms, 3,888 k-points, 972-point k-mesh for the optics, 72 bands, k·p interpolation between the k-points, spin-polarised): 1.9 min on 4 vCPUs (Intel Xeon)."]}}